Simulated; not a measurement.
{"formula": "V6AlP", "space_group": "Pm-3", "property": "optical response and colour of a metal", "method": {"name": "r²SCAN", "program": "dft", "known_error": "In our tests on 21 metals, its reflectance near 633 nm missed the measured one by 4 percentage points in the median, but by 19 to 28 in copper, TiN and AuAl₂, and in an earlier test by 38 in VN."}, "notes": ["The spectrum is that of independent particles, without local fields or spin–orbit coupling. The free electrons' damping isn't calculated, but taken as 0.1 eV. The transitions between bands are smeared by 0.1 eV, and their lifetimes, which would smooth peaks and dips, are left out.", "A reflectance is a flat surface's at normal incidence, and the colour is that of its mirror reflection in daylight. They and ε are means over polarisations. The film is free-standing and has that mean ε, and the sunlight is AM1.5G. The sphere is far smaller than the wavelength, and a value for a range is a mean over photon energy. The dip is the lowest clear local minimum from 390 to 750 nm, and its place is only rough.", "These are the figures of the magnetic order that is given, and can change much with that order. The plasma energy and colour can be far off if the moments are false.", "The lowest plasmon is taken as the first energy at which ε₁ rises through zero with an ε₂ under 2, or under 5 if that zero is sharp. The strongest peak of energy loss can lie far higher. Over 8 eV ε₁ often grazes zero, so the plasmon can be many eV wide, and another zero could have counted. Its energy hasn't been tested against measurement."], "caution": "The crystal's structure or ground state is in some doubt; see the notes after the results.", "values": {"unscreened_plasma_energy_of_free_electrons_eV": 3.46, "lowest_plasmon_eV": 20.07, "interband_onset_eV": null, "reflectance_percent": {"450 nm": 58, "550 nm": 58, "633 nm": 60, "650 nm": 60}, "permittivity_at_633_nm": {"ε1": 0.65, "ε2": 31}, "dip_in_reflectance": {"wavelength_nm": 520, "reflectance_percent": 56}, "interband_ε2": {"0.5 eV": 97, "0.75 eV": 54, "1 eV": 48, "1.25 eV": 43, "1.5 eV": 31, "2 eV": 31, "3 eV": 24, "5 eV": 11}, "colour_CIELAB": {"L*": 81, "a*": 2, "b*": 0, "C*": 2}, "sunlight_absorbed_by_an_opaque_piece_percent": 38, "daylight_through_a_10_nm_film_percent": 16, "absorption_of_a_small_sphere_in_water_um2_per_um3": {"400 to 700 nm": 10, "700 to 1350 nm": 3.9}, "mean_interband_ε2_from_800_to_2500_nm": 50}, "structure": {"cell": {"a": 4.692}, "sites": [["V", "6f", 0.2587, 0, 0.5], ["Al", "1a", 0, 0, 0], ["P", "1b", 0.5, 0.5, 0.5]], "relaxed_in": "r²SCAN", "starting_structure": "a calculated one, made by putting other elements into a structure from the Materials Project or the Crystallography Open Database and relaxing it with the learned potential PET-OMat"}, "ground_state": {"method": "r²SCAN", "program": "dft", "energy_above_hull_meV_per_atom": 74, "magnetic_order": "ferromagnetic", "kind_of_order_is_decided_in_this_method": false}, "notes_on_the_results": {"notes": ["The mean ε₁ first rises through zero at 0.90 eV, but with an ε₂ of 49 that is too damped to count as a plasmon. The lowest zero that is sharp, or has little loss, is the plasmon at 20.07 eV.", "The mean ε₂ of the transitions between bands is already over 1 at 0.3 eV, the lowest energy that is looked at, so no onset is given. A clear window, in which it stays under 1 just above the plasmon, is looked for only where the plasmon lies under 5 eV.", "The absorption of a small sphere of it in water has no strong, clear peak between 0.5 and 5 eV, but rises to 50 μm² per μm³ by 5 eV. The sphere's plasmon needs ε₁ near −3.5 and a small ε₂.", "The remaining notes are on the crystal's structure and ground state.", "The magnetic order is undecided, since the lowest states are too close to rank with confidence. DFT often gives a metal weak moments that the real one lacks, so this one's may not be real."]}, "run_times": {"this_property": ["r²SCAN single point with independent-particle optics (8 atoms, 864 k-points, 108 bands, k·p interpolation between the k-points, spin-polarised): 97 s on 4 vCPUs (AMD EPYC)."]}}